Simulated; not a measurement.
{"formula": "Cs2AsOF5", "space_group": "I4mm", "property": "effective masses", "method": {"name": "r²SCAN without spin–orbit coupling or phonons, as the bare bands' conductivity masses, averaged over each edge's carriers at 300 K", "program": "The DFT code and BoltzTraP2 26.3.1", "known_error": "We have no test on bands as narrow as its holes', whose masses depend strongly on the functional, and whose real carriers often hop as small polarons, while in our tests the electrons' masses of 12 semiconductors were 8% off HSE06's."}, "notes": ["A carrier's mass is the harmonic mean over directions.", "The distance to the next band is the least at one k-point, among the states within 0.1 eV of the edge.", "Values are capped at 50 mₑ. A heavier mass is only rough, and the interpolation's noise can make it far too light.", "Coordinates of k are in the reciprocal axes of the conventional cell.", "The remaining notes are on the crystal's structure and ground state.", "The gap of a halide in r²SCAN is typically 25 to 35% too narrow, by our tests."], "values": {"electron_mass_mₑ": 0.85, "electron_masses_by_direction_mₑ": {"in the ab plane": 0.86, "along c": 0.82}, "electron_density_of_states_mass_mₑ": 0.82, "effective_density_of_conduction_states_at_300_K_per_cm3": 1.9e+19, "conduction_bottom_at": "Γ", "distance_to_the_next_conduction_band_eV": 2.99, "hole_mass_mₑ": 4.5, "hole_masses_by_direction_mₑ": {"in the ab plane": 3.1, "along c": "over 50"}, "hole_density_of_states_mass_mₑ": 16, "effective_density_of_valence_states_at_300_K_per_cm3": 1.6e+21, "valence_top_at": "zone-boundary point k = (0, 0, 1)", "distance_to_the_next_valence_band_eV": 0.0}, "structure": {"cell": {"a": 6.247, "c": 9.434}, "sites": [["Cs", "4b", 0, 0.5, 0], ["As", "2a", 0, 0, 0.2358], ["O", "2a", 0, 0, 0.0601], ["F", "2a", 0, 0, 0.4285], ["F", "8c", 0.2031, 0.2031, 0.2582]], "relaxed_in": "r²SCAN", "starting_structure": "a calculated one from the Alexandria database"}, "ground_state": {"method": "r²SCAN", "program": "dft", "energy_above_hull_meV_per_atom": 0, "magnetic_order": "none"}, "notes_on_the_results": {"notes": ["Holes, whose edge lies at the zone-boundary point k = (0, 0, 1): 3.10 mₑ in the ab plane and 59 along c, with a harmonic mean of 4.54. Their density-of-states mass, with all bands and valleys, is 15.7 mₑ. Two bands meet at the edge, to within 5 meV."]}, "run_times": {"this_property": ["r²SCAN single point with band energies (9 atoms, 75 k-points, bands at 40 k-points): 13 s on 4 vCPUs (Intel Xeon).", "r²SCAN single point with band energies, 4 runs (9 atoms, 75 k-points): from 11 s (bands at 192 k-points) to 20 s (bands at 320 k-points) on 16 vCPUs (Intel Xeon), summing to 57 s.", "BoltzTraP2, band interpolation and Boltzmann transport (9 atoms, 3 bands, 424 irreducible k-points): 5 s on 4 vCPUs (AMD EPYC).", "Together these used 16 vCPU-minutes."]}}